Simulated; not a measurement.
{"formula": "Na2PuBr5", "space_group": "Cmcm", "property": "orbital make-up of the electronic states", "method": {"name": "r²SCAN+U (U = 1 eV on Pu), with Löwdin's projections of the states", "program": "dft", "known_error": "We haven't tested it with a U on an f shell, and without a U another choice of orbitals often changes a share by 10 to 60% of itself, and typically moves a centre by 0.1 eV, or by 0.3 for an early metal's d and 0.7 for a metal's p."}, "notes": ["The DFT code projects the states on free atoms' orbitals, made orthogonal by Löwdin's method, and our own script averages over energy, so counts and shares are approximate.", "A shell's centre is the mean energy of the middle 80% of its filled states, over all its element's atoms, and its marks are the means around their 10% and 90% points. Its count includes its share of the bonds, so a formally empty shell has one too.", "Energies are from the valence-band top, and states are counted down to −12 eV, or −17 for Pu 6d and Br 4p. A shell may have gaps between its marks, so its centre is a mean and needn't be a level. Weight in a distant band can pull a mark far out, and the centre too.", "The U lowers the filled states of the shell that it acts on and raises the empty ones, so these figures depend on its size.", "In reality the 5f states of Pu are much changed by spin–orbit coupling and by correlation, which are left out, so their figures are only a rough guide.", "The shares of the highest filled and the lowest empty state are means over any states that are degenerate with them. Those within 0.3 eV can differ, since a flatter band nearby can outweigh that state.", "The rest of the states lies in shells that aren't named, such as most elements' outer s, or in no orbital, as between the atoms. Most metals' empty p shells aren't projected on, so their neighbours' counts and shares take in part of that weight.", "The d shell of Pu is wide enough to take in part of the neighbours' states, so its weight in the filled states can be too high.", "These states are calculated without spin–orbit coupling, which would split Br 4p.", "The remaining notes are on the crystal's structure and ground state.", "r²SCAN+U can choose the wrong magnetic order, or give one to a crystal that really has none."], "caution": "The crystal's structure or ground state is in some doubt; see the notes after the results.", "values": {"filled_shells": {"Pu 6d": {"electrons_per_atom": 1.8, "centre_eV": null, "lower_mark_eV": null, "upper_mark_eV": -1.6}, "Pu 5f": {"electrons_per_atom": 5.3, "centre_eV": -0.66, "lower_mark_eV": -1.9, "upper_mark_eV": 0.0}, "Br 4p": {"electrons_per_atom": 5.5, "centre_eV": -1.96, "lower_mark_eV": -3.0, "upper_mark_eV": -1.1}}, "shares_within_0.3_eV_of_the_valence_band_top_percent": {"Pu 5f": 90, "Br 4p": 9, "the rest": 1}, "shares_within_0.3_eV_of_the_conduction_band_bottom_percent": {"Pu 5f": 92, "Br 4p": 7, "the rest": 1}, "shares_of_the_highest_filled_state_percent": {"Pu 5f": 95, "Br 4p": 5, "the rest": 1}, "shares_of_the_lowest_empty_state_percent": {"Pu 5f": 95, "Br 4p": 4, "the rest": 1}, "other_spins_edge_below_the_valence_band_top_eV": 0.74, "other_spins_edge_above_the_conduction_band_bottom_eV": 1.7, "top_and_bottom_have_opposite_spins": false}, "structure": {"cell": {"a": 5.762, "b": 14.187, "c": 14.379}, "sites": [["Na", "8f", 0, 0.1502, 0.0548], ["Pu", "4c", 0, 0.8066, 0.25], ["Br", "4c", 0, 0.2594, 0.25], ["Br", "8f", 0, 0.0467, 0.6193], ["Br", "8f", 0, 0.3151, 0.5859]], "relaxed_in": "r²SCAN+U (U = 1 eV on Pu)", "starting_structure": "a calculated one from the Alexandria database"}, "ground_state": {"method": "r²SCAN+U", "program": "dft", "energy_above_hull_meV_per_atom": 43, "magnetic_order": "ferromagnetic", "kind_of_order_is_decided_in_this_method": false}, "notes_on_the_results": {"notes": ["Part of Pu 6d lies far down, among the s bands, which pull its lower mark down to −14.2 eV, and can pull its centre too, which comes out at −4.54 eV, so neither is given as a value.", "The remaining notes are on the crystal's structure and ground state.", "The ground state's moments on plutonium are the spins alone, without the orbital moments that spin–orbit coupling brings. The real moments on plutonium, and their order, may be quite different, or they may vanish.", "The magnetic order is undecided, since the lowest states are too close to rank with confidence.", "The electrons with a U may settle in several states, and this is the lowest that a search found in this cell."]}, "run_times": {"this_property": ["r²SCAN+U single point with density of states (16 atoms, 75 k-points, 484-point k-mesh for the density of states, spin-polarised): 3.4 min on 16 vCPUs (Intel Xeon)."]}}